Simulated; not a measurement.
{"material": "amorphous Y₀.₆La₀.₄O₁.₅ on InAs", "family": "amorphous insulators on silicon, germanium and other cubic channels", "design": {"channel": "InAs", "host": "Y", "guest": "La", "share": 0.4, "nitrogen": 0}, "what": "one cell of amorphous Y₀.₆La₀.₄O₁.₅", "formula": "La15Y23O57", "method": "Quenched from the melt with the learned potential PET-MAD, which also gave the vibrations, and relaxed with its cell in r²SCAN (our DFT code). The gap with vibrations is from one snapshot, so its difference from the gap at rest is noisy. A gap is at Γ. It passes over one filled level for every 20 anions, and up to as many empty ones that are spread over fewer than ten atoms. The optical permittivity is from r²SCAN in VASP.", "check_against_measurements": {"summary": "This method failed its check, against internal photoemission from one group on 12 channels and photoemission from seven groups on silicon. Between channels, a change in the insulator's conduction edge over the channel's valence edge was 0.68 eV off (root mean square), where 0.5 was allowed and predicting no change gives 0.70. A change of insulator was 0.69 eV off for electrons, against 0.64, and 0.87 for holes, against 0.92. Without silica, both were about twice as far off as predicting no change. Against internal photoemission, the conduction edges of insulators other than silica lay 0.5 eV too low on silicon, on average, and 0.5 eV too high on germanium. Barriers for holes were 0.7 eV too high on average, and Al₂O₃'s and HfO₂'s on silicon 0.9 to 2.3 eV too high. Nine of the alloy channels weren't compared, SiGe among them. The channel's gap, which the barrier for electrons subtracts, is unchecked, as are the density, the permittivity and the bonds.", "properties": {}}, "caveats": ["By our own rule, a cell is partly crystallised if its cations' strongest Bragg peak is over half a perfect crystal's. Glassy ones have 0.15 to 0.4 of it, and some lie between.", "The hybrid's gaps of these glasses can miss those of real films by about 2 eV either way. Silica's is 9.9 eV against a measured 8.9 (Afanas'ev and Stesmans, 2000)."], "quench_ps": 13.8, "partly_crystallised": false, "density_g_cm3": 5.137, "optical_permittivity_zz": 3.797, "gap_ev": {"r2scan": 3.643, "hse06": 4.629, "dielectric_dependent_pbe0": 5.476, "dielectric_dependent_pbe0_with_vibrations": 5.234}, "cations": {"La": {"anions_around": 6.467, "median_bond_angstrom": 2.461}, "Y": {"anions_around": 5.522, "median_bond_angstrom": 2.262}}, "largest_force_left_ev_angstrom": 0.018, "structure_from_learned_potential": {"lattice_angstrom": [[11.756, 0.0, 0.0], [0.0, 11.756, 0.0], [0.0, 0.0, 11.756]], "sites_fractional": [["O", 0.7552, 0.4871, 0.1569], ["La", 0.0294, 0.1657, 0.1296], ["Y", 0.691, 0.298, 0.2014], ["O", 0.5461, 0.6465, 0.1032], ["Y", 0.4126, 0.4419, 0.4302], ["Y", 0.0896, 0.1613, 0.6252], ["O", 0.5475, 0.7664, 0.3462], ["O", 0.0979, 0.7434, 0.6159], ["La", 0.9423, 0.4497, 0.2619], ["O", 0.5179, 0.2018, 0.1454], ["Y", 0.0985, 0.6776, 0.0287], ["Y", 0.3815, 0.047, 0.1448], ["Y", 0.0554, 0.412, 0.9271], ["O", 0.572, 0.3833, 0.3319], ["O", 0.276, 0.6377, 0.067], ["Y", 0.6693, 0.6457, 0.242], ["O", 0.3431, 0.7787, 0.5642], ["La", 0.5064, 0.1782, 0.366], ["Y", 0.904, 0.3657, 0.6827], ["O", 0.2061, 0.0733, 0.2205], ["O", 0.6232, 0.8736, 0.7516], ["O", 0.3995, 0.7553, 0.8056], ["O", 0.8242, 0.0719, 0.7789], ["O", 0.0869, 0.791, 0.8733], ["La", 0.3992, 0.7461, 0.1955], ["O", 0.4906, 0.2889, 0.546], ["Y", 0.4763, 0.2659, 0.9766], ["Y", 0.6922, 0.4287, 0.4638], ["La", 0.437, 0.6004, 0.94], ["O", 0.8148, 0.9797, 0.5095], ["O", 0.8461, 0.2573, 0.0984], ["Y", 0.2546, 0.4096, 0.7025], ["O", 0.1546, 0.2733, 0.012], ["La", 0.4735, 0.9462, 0.8678], ["La", 0.9044, 0.6625, 0.4874], ["O", 0.7656, 0.8017, 0.2268], ["La", 0.2194, 0.1541, 0.8691], ["O", 0.412, 0.8904, 0.0528], ["O", 0.6435, 0.5876, 0.8419], ["La", 0.6746, 0.9313, 0.3516], ["O", 0.4851, 0.9871, 0.2842], ["O", 0.8849, 0.3452, 0.8691], ["O", 0.7313, 0.3541, 0.6312], ["O", 0.3762, 0.109, 0.9694], ["Y", 0.0155, 0.6502, 0.7604], ["Y", 0.883, 0.8885, 0.1155], ["O", 0.323, 0.0144, 0.7498], ["O", 0.035, 0.5603, 0.3923], ["O", 0.8179, 0.8336, 0.9469], ["O", 0.9196, 0.5417, 0.642], ["O", 0.5507, 0.5228, 0.551], ["Y", 0.1043, 0.9209, 0.294], ["O", 0.8818, 0.7994, 0.7029], ["Y", 0.2061, 0.1905, 0.382], ["La", 0.2311, 0.8387, 0.7303], ["O", 0.0753, 0.4958, 0.1025], ["O", 0.5567, 0.0113, 0.516], ["O", 0.6957, 0.1315, 0.3117], ["O", 0.0177, 0.8108, 0.4142], ["O", 0.3972, 0.4206, 0.0232], ["O", 0.8097, 0.3327, 0.3492], ["O", 0.7742, 0.5738, 0.3843], ["O", 0.3314, 0.3087, 0.3189], ["La", 0.7631, 0.4878, 0.9643], ["Y", 0.4419, 0.64, 0.6444], ["O", 0.3305, 0.5661, 0.3103], ["La", 0.5627, 0.3677, 0.7199], ["La", 0.2007, 0.6691, 0.4443], ["La", 0.8853, 0.1525, 0.3947], ["O", 0.4159, 0.4993, 0.7645], ["Y", 0.4093, 0.905, 0.4406], ["O", 0.6502, 0.3105, 0.9282], ["O", 0.3405, 0.0775, 0.4602], ["O", 0.048, 0.2707, 0.2983], ["Y", 0.8041, 0.1891, 0.9238], ["O", 0.9395, 0.5818, 0.9227], ["O", 0.0742, 0.0521, 0.4633], ["Y", 0.7354, 0.7481, 0.8106], ["O", 0.075, 0.9962, 0.7163], ["O", 0.9383, 0.0481, 0.9915], ["O", 0.0457, 0.809, 0.1449], ["Y", 0.4049, 0.1433, 0.6312], ["O", 0.3021, 0.5316, 0.5614], ["O", 0.1502, 0.5261, 0.8146], ["La", 0.2663, 0.4429, 0.1628], ["O", 0.2679, 0.8302, 0.3315], ["O", 0.9465, 0.2413, 0.5599], ["Y", 0.9424, 0.9364, 0.8426], ["O", 0.9439, 0.0175, 0.2417], ["O", 0.3575, 0.2687, 0.7864], ["Y", 0.9832, 0.9109, 0.5636], ["O", 0.2353, 0.2565, 0.5696], ["O", 0.5553, 0.1207, 0.751], ["Y", 0.6858, 0.0208, 0.6583], ["O", 0.0967, 0.2938, 0.7658]]}, "structure_after_r2scan": {"lattice_angstrom": [[11.842, 0.108, -0.104], [0.108, 11.547, -0.044], [-0.104, -0.044, 11.918]], "sites_fractional": [["O", 0.756, 0.4909, 0.1579], ["La", 0.032, 0.1667, 0.1286], ["Y", 0.6906, 0.2987, 0.2035], ["O", 0.5375, 0.6389, 0.1101], ["Y", 0.4133, 0.4435, 0.4308], ["Y", 0.0934, 0.1614, 0.6228], ["O", 0.5468, 0.7663, 0.3452], ["O", 0.0949, 0.7391, 0.6157], ["La", 0.9429, 0.4503, 0.2601], ["O", 0.5206, 0.2021, 0.143], ["Y", 0.0972, 0.6784, 0.0268], ["Y", 0.3813, 0.0486, 0.1438], ["Y", 0.0573, 0.4119, 0.9238], ["O", 0.5728, 0.384, 0.3356], ["O", 0.2743, 0.6361, 0.0662], ["Y", 0.6679, 0.6485, 0.2401], ["O", 0.3418, 0.7801, 0.5654], ["La", 0.506, 0.1788, 0.3679], ["Y", 0.8997, 0.3602, 0.6856], ["O", 0.2055, 0.0721, 0.2204], ["O", 0.626, 0.879, 0.7568], ["O", 0.3987, 0.7552, 0.807], ["O", 0.8243, 0.0759, 0.7793], ["O", 0.0885, 0.7924, 0.8719], ["La", 0.3937, 0.7436, 0.1974], ["O", 0.482, 0.2887, 0.5454], ["Y", 0.4797, 0.2637, 0.975], ["Y", 0.6938, 0.4347, 0.4643], ["La", 0.4367, 0.5978, 0.9416], ["O", 0.8141, 0.9807, 0.5094], ["O", 0.8446, 0.2594, 0.1007], ["Y", 0.2557, 0.4097, 0.7013], ["O", 0.1557, 0.2718, 0.0111], ["La", 0.472, 0.9383, 0.8712], ["La", 0.908, 0.6597, 0.4896], ["O", 0.76, 0.8077, 0.2191], ["La", 0.2221, 0.1537, 0.8677], ["O", 0.4125, 0.8881, 0.0535], ["O", 0.6457, 0.5943, 0.8533], ["La", 0.675, 0.9309, 0.3532], ["O", 0.4815, 0.9888, 0.2848], ["O", 0.8876, 0.3417, 0.8706], ["O", 0.7304, 0.3493, 0.6263], ["O", 0.381, 0.1062, 0.9687], ["Y", 0.0153, 0.6501, 0.76], ["Y", 0.8813, 0.892, 0.1143], ["O", 0.3256, 0.0117, 0.7487], ["O", 0.0355, 0.556, 0.3955], ["O", 0.8231, 0.8363, 0.9449], ["O", 0.9147, 0.5392, 0.6462], ["O", 0.5508, 0.526, 0.5495], ["Y", 0.1025, 0.92, 0.2952], ["O", 0.8831, 0.8031, 0.7047], ["Y", 0.2063, 0.1914, 0.382], ["La", 0.2292, 0.8372, 0.7279], ["O", 0.0742, 0.4949, 0.1011], ["O", 0.5561, 0.0086, 0.5175], ["O", 0.6954, 0.1319, 0.3132], ["O", 0.0186, 0.8106, 0.4146], ["O", 0.3941, 0.4168, 0.0212], ["O", 0.8098, 0.3369, 0.3482], ["O", 0.7716, 0.5818, 0.386], ["O", 0.3323, 0.3059, 0.3188], ["La", 0.7661, 0.4874, 0.9675], ["Y", 0.4413, 0.6382, 0.647], ["O", 0.3251, 0.5651, 0.3111], ["La", 0.5655, 0.3569, 0.7173], ["La", 0.1998, 0.6686, 0.4448], ["La", 0.8868, 0.154, 0.3933], ["O", 0.4196, 0.4962, 0.7645], ["Y", 0.4105, 0.9016, 0.4402], ["O", 0.651, 0.3122, 0.9287], ["O", 0.3398, 0.0764, 0.4598], ["O", 0.0479, 0.2711, 0.297], ["Y", 0.8048, 0.1888, 0.9271], ["O", 0.941, 0.583, 0.9186], ["O", 0.0751, 0.0512, 0.4628], ["Y", 0.7406, 0.7491, 0.8108], ["O", 0.0747, 0.9958, 0.7149], ["O", 0.9379, 0.049, 0.9922], ["O", 0.0437, 0.8095, 0.1443], ["Y", 0.4021, 0.1406, 0.6289], ["O", 0.3046, 0.5314, 0.5624], ["O", 0.1521, 0.5262, 0.8149], ["La", 0.2665, 0.4406, 0.1603], ["O", 0.2666, 0.8284, 0.3337], ["O", 0.9484, 0.2407, 0.56], ["Y", 0.9452, 0.9381, 0.8422], ["O", 0.9448, 0.0204, 0.2402], ["O", 0.3541, 0.2654, 0.784], ["Y", 0.9825, 0.912, 0.563], ["O", 0.2336, 0.2586, 0.5671], ["O", 0.5598, 0.137, 0.7425], ["Y", 0.6861, 0.0241, 0.659], ["O", 0.0976, 0.2937, 0.7638]]}, "run_times": ["r²SCAN and HSE06 on the channel's crystal in our DFT code (8 atoms): 52 s on 16 vCPUs (AMD EPYC).", "melt, quench and vibrations of the glass with PET-MAD, 6 runs (95 atoms): 1,734 to 2,114 s each on 4 vCPUs (AMD EPYC).", "r²SCAN relaxation of the glass in our DFT code, 6 runs (95 atoms): 116 to 530 s each on 16 vCPUs (AMD EPYC, Intel Xeon).", "levels of the glass in our DFT code, once with HSE06 and twice with dielectric-dependent PBE0, 6 runs (95 atoms): 254 to 1,457 s each on 16 vCPUs (AMD EPYC, Intel Xeon).", "melt and quench of the insulator on the channel with PET-MAD, 10 runs (245 atoms): 675 to 1,575 s each on 16 vCPUs (AMD EPYC, Intel Xeon).", "r²SCAN relaxation of the stack in our DFT code, 10 runs (245 atoms): 369 to 1,183 s each on 16 vCPUs (AMD EPYC, Intel Xeon)."]}